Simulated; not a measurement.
{"formula": "Rb2Mg2SeS2", "space_group": "C2/m", "property": "refractive index and optical absorption", "method": {"name": "r²SCAN+rVV10 by independent particles, moved to HSE06's gap, without excitons, local fields, phonons or spin–orbit coupling", "program": "dft", "known_error": "In our tests on 54 crystals with direct gaps over 1.2 eV, it missed the refractive index measured below the gap by 3% on average, while Abbe numbers were about a quarter too high, and absorption near the edge was often only half the measured."}, "notes": ["The onsets share the error of HSE06's gap. In our tests on 150 semiconductors to which it gave 1 to 4 eV, HSE06 missed the measured gap by 0.3 eV on average, and was up to about 1 eV too narrow in ionic ones.", "The remaining notes are on the crystal's structure and ground state.", "The gap in r²SCAN+rVV10 is typically 20 to 30% too narrow, by our tests."], "structure": {"cell": {"a": 14.156, "b": 4.115, "c": 8.416, "beta": 125.59}, "sites": [["Rb", "4i", 0.438, 0, 0.6415], ["Mg", "4i", 0.1969, 0, 0.0729], ["Se", "2a", 0, 0, 0], ["S", "4i", 0.1863, 0, 0.765]], "relaxed_in": "r²SCAN+rVV10", "starting_structure": "a calculated one from the Alexandria database"}, "values": {"refractive_index_at_long_wavelengths": 1.92, "electronic_permittivity": 3.7, "refractive_index_at_589_nm": 1.99, "refractive_index_at_589_nm_by_polarisation": {"along b": 1.97, "nearly perpendicular to the ab plane": 1.98, "at 7° from a": 2.02}, "birefringence_at_long_wavelengths": 0.042, "birefringence_at_589_nm": 0.051, "abbe_number": null, "onset_of_direct_absorption_at_1_per_μm_eV": 3.8, "onset_above_band_gap_eV": 1.17, "onset_of_direct_absorption_at_10_per_μm_eV": 4.47, "direct_absorption_at_589_nm_per_μm": 0, "efficiency_of_an_ideal_solar_cell_0.5_μm_thick_by_direct_absorption_percent": 2.7}, "ground_state": {"method": "r²SCAN+rVV10", "program": "dft", "energy_above_hull_meV_per_atom": 44, "magnetic_order": "none"}, "notes_on_the_results": {"notes": ["Every transition is moved up by 0.50 eV, which makes the least direct gap 2.68 eV, as in HSE06. The band gap in HSE06 is 2.63 eV, and without phonons nothing is absorbed between the two.", "The transition across r²SCAN+rVV10's least direct gap, at Γ, is weak: its Kane energy 2|p|²/m is 0.41 eV, as a mean over polarisations. The first transition at that point whose mean Kane energy is 1 eV or more lies 1.09 eV higher.", "Direct absorption that is under 1 per μm, but can still matter in a thick piece, begins at the least direct gap of 2.68 eV.", "Some polarisation reaches 1 per μm at 2.82 eV, and each has done so by 3.95 eV. But they don't all reach it at once until 4.27 eV.", "Up to 10 eV, the mean ε₂, smoothed by 0.1 eV, has a peak of 6.6 at 6.7 eV.", "The mean index rises by 0.0541 from 656 to 486 nm, for an Abbe number of 18.3, which doesn't count, since the crystal absorbs at or near those wavelengths.", "Sunlight (AM1.5G) offers 4.7 mA/cm² above the band gap of 2.63 eV, of which a film 500 nm thick on a mirror, with no reflection at its front, absorbs 1.3. With only the radiative loss of a perfect absorber with that gap, a film's efficiency would be 2.7%."]}, "run_times": {"this_property": ["HSE06 single point with band energies (7 atoms, 54 k-points, bands at 2 k-points): 20 s on 16 vCPUs (Intel Xeon).", "r²SCAN+rVV10 single point with independent-particle optics (7 atoms, 96 k-points, 48-point k-mesh for the optics, 69 bands, k·p interpolation between the k-points): 45 s on 4 vCPUs (Intel Xeon).", "r²SCAN+rVV10 single point with independent-particle optics (7 atoms, 96 k-points, 1 k-point for the optics, 14 empty bands): 23 s on 4 vCPUs (Intel Xeon).", "Together these used 9.9 vCPU-minutes."]}}